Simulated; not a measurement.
{"formula": "CsErZnTe3", "space_group": "Cmcm", "property": "relaxed structure and ground state", "method": {"name": "BLYP", "program": "our DFT code", "in_general": "The crystal is relaxed with density functional theory in our DFT code, a plane-wave PAW code, using BLYP, a GGA functional, with spin. DFT starts from a learned potential's guess (PET-MAD or PET-OMat) where that lies near the starting structure, and from the starting structure too where the guess goes far. A few collinear magnetic orders are tried wherever a moment survives, and the relaxation keeps the starting symmetry unless such an order lowers it. All this is at 0 K, for perfectly ordered crystals, without zero-point energy, spin–orbit coupling, a Hubbard U or long-range dispersion forces.", "caveats": ["Holding 4f in the core can leave false steps in formation energy against La and Lu, which keep it in the valence. We haven't measured them in BLYP. A frozen 4f shell overstates the lanthanides' contraction. In our r²SCAN tests against measured cells, insulators' volumes were typically 2% too large with Pr or Nd and 1 to 2% too small with Dy to Tm, against 0.5% too large with Y, La or Lu.", "Spin–orbit coupling, which is left out, may narrow this gap. In our tests on 257 tellurides, pooled over methods from PBE and r²SCAN to hybrids and G₀W₀, it took 0.2 eV off the gap in the median, and up to 0.6.", "Our PAW files hold the 4f electrons of Er in the core, as those of a trivalent ion, so its 4f moments and levels are left out unless a method treats that shell by name."]}, "notes": ["Er is calculated as trivalent, with its 4f electrons held in the core, so their moment and levels are left out. Its PAW file is pslibrary's, regenerated by Quantum ESPRESSO 7.5's atomic code with an added f projector that was set by agreement with VASP.", "Holding 4f in the core can leave false steps in formation energy against La and Lu, which keep it in the valence. We haven't measured them in BLYP. A frozen 4f shell overstates the lanthanides' contraction. In our r²SCAN tests against measured cells, insulators' volumes were typically 2% too large with Pr or Nd and 1 to 2% too small with Dy to Tm, against 0.5% too large with Y, La or Lu."], "structure": {"cell": {"a": 4.541, "b": 17.811, "c": 11.989}, "sites": [["Cs", "4c", 0, 0.2528, 0.25], ["Er", "4a", 0, 0, 0], ["Zn", "4c", 0, 0.5359, 0.25], ["Te", "4c", 0, 0.942, 0.25], ["Te", "8f", 0, 0.3858, 0.5586]], "relaxed_in": "BLYP", "starting_structure": "a measured one from the Crystallography Open Database", "before_relaxation": {"space_group": "Cmcm", "cell": {"a": 4.36, "b": 16.706, "c": 11.534}, "sites": [["Cs", "4c", 0, 0.2552, 0.25], ["Er", "4a", 0, 0, 0], ["Zn", "4c", 0, 0.5398, 0.25], ["Te", "4c", 0, 0.9412, 0.25], ["Te", "8f", 0, 0.3779, 0.5552]]}}, "values": {"volume_Å3_per_atom": 40.4, "density_g_per_cm3": 5.13, "formation_energy_eV_per_atom": -1.166, "band_gap_eV": 1.45, "least_direct_gap_eV": 1.45, "magnetic_order_without_4f_moments": "none"}, "measured": ["Measured at 153 K: a = 4.360 Å, b = 16.706 Å and c = 11.534 Å (Yao et al., Inorganic Chemistry, 2004; COD 4312036). The relaxed volume is 15.4% larger. In the measured cell, the relaxed fractional coordinates put every atom within 0.14 Å of its measured place."], "notes_on_the_results": {"notes": ["Relaxed CsErZnTe₃: space group Cmcm, 12 atoms in the primitive cell, 40.40 Å³ per atom, 5.13 g/cm³", "Neighbours: Cs has 8 Te (6 at 4.06 and 2 at 4.39 Å). Er has 6 Te (4 at 3.13 and 2 at 3.17 Å) [ErTe₆ octahedron, angles 87 to 93°]. Zn has 4 Te (2 at 2.69 and 2 at 2.82 Å) [ZnTe₄ tetrahedron, angles 107 to 117°]. Te1 has 2 Zn at 2.82 Å (107° apart), 2 Er at 3.17 Å and 2 Cs at 4.06 Å. Te2 has 1 Zn at 2.69 Å, 2 Er at 3.13 Å and 3 Cs (2 at 4.06 and 1 at 4.39 Å). The shortest Er–Zn distance is 3.81 Å.", "Formation energy: −1.166 eV per atom, from bcc Cs (space group Im-3m), hcp Er (space group P6_3/mmc), hcp Zn (space group P6_3/mmc) and trigonal Te (space group P3_121).", "Magnetism: no moments survive from a start with parallel spins. Er's 4f moment is left out, since its 4f electrons are held in the core.", "Band gap (BLYP): 1.45 eV, direct, at Γ. Spin–orbit coupling, which is left out, may narrow this gap. In our tests on 257 tellurides, pooled over methods from PBE and r²SCAN to hybrids and G₀W₀, it took 0.2 eV off the gap in the median, and up to 0.6."]}, "run_times": {"this_calculation": ["Our DFT code, BLYP single point (12 atoms, 24 k-points, spin-polarised): 24 s on 4 vCPUs (AMD EPYC).", "Our DFT code, BLYP relaxation (12 atoms, 24 k-points, 11 steps): 3.4 min on 4 vCPUs (Intel Xeon).", "Our DFT code, BLYP relaxation (12 atoms, 96 k-points, 2 steps): 28 s on 16 vCPUs (AMD EPYC).", "Our DFT code, BLYP single point with band energies, 2 runs (12 atoms, 24 k-points): 10 s (bands at 4 k-points) and 30 s (bands at 48 k-points) on 4 vCPUs (AMD EPYC).", "Together these used 25 vCPU-minutes."]}}